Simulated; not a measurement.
{"formula": "SrCuPS4", "space_group": "I-4", "property": "Bader charges", "method": {"name": "r²SCAN+rVV10, with Bader's analysis of the density", "program": "our DFT code", "known_error": "In our tests on over 100 crystals, our DFT code's and VASP's mean charges of an element differed by 0.01 e in the median, and by about 0.3 e at most, in perchlorates, where our DFT code's match a calculation with all the electrons."}, "notes": ["A Bader charge is not an oxidation state: in a salt it's usually smaller, and in an alloy it also counts how the atoms share the space.", "Our own script averages the atoms' charges, and gives any maximum of the density on a bond between two like atoms of a non-metal or metalloid to those atoms.", "The remaining notes are on the crystal's structure and ground state.", "r²SCAN+rVV10 puts Cu's and Ag's filled d levels too high, so such a compound's gap is typically 0.6 to 1.1 eV too narrow, and can close."], "structure": {"cell": {"a": 6.572, "c": 7.772}, "sites": [["Sr", "2a", 0, 0, 0], ["Cu", "2b", 0, 0, 0.5], ["P", "2c", 0, 0.5, 0.25], ["S", "8g", 0.1543, 0.2632, 0.3672]], "relaxed_in": "r²SCAN+rVV10", "starting_structure": "a calculated one from the Alexandria database"}, "values": {"mean_charges_e": {"Sr": 1.58, "Cu": 0.55, "P": 1.35, "S": -0.87}, "mean_basin_volumes_Å3": {"Sr": 19.9, "Cu": 13.7, "P": 11.6, "S": 29.6}}, "ground_state": {"method": "r²SCAN+rVV10", "program": "our DFT code", "energy_above_hull_meV_per_atom": 114, "magnetic_order": "none"}, "notes_on_the_results": {"notes": ["The basins leave out 2% of the cell, where the density is under 0.001 electrons per bohr³."]}, "run_times": {"this_property": ["Our DFT code, r²SCAN+rVV10 single point with Bader charges (7 atoms, 6×6×6 k-mesh): 17 s on 4 vCPUs (AMD EPYC)."]}}